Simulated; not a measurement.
{"formula": "AuSeO3", "space_group": "P-1", "property": "one free layer's structure and bands, and the energy to peel it off the crystal", "method": {"name": "r²SCAN+rVV10, with HSE06 for the gap that is marked so", "program": "dft", "known_error": "In our tests its exfoliation energies lay within the wide scatter of measurements for three crystals and 35% under the one measurement for a fourth, the gaps of 11 monolayers were on average a fifth narrower than tunnelling spectra give on a substrate (which itself narrows them), and the ionisation energies of three dichalcogenides were within 0.15 eV of the usual values on a substrate, so that with the narrow gaps their affinities came out 0.4 to 0.6 eV too large, while wide-gap BN's ionisation energy was 1.5 eV too small. Those tests were all without HSE06."}, "notes": ["Energies are for each Å² that the layer has in the crystal.", "Here k is in the reciprocal vectors of the layer's cell.", "The layer's other figures leave out spin–orbit coupling.", "The shortest contact between the crystal's layers is O–O.", "The layer was relaxed with about 14 Å of vacuum between its images, keeping its symmetry, and wasn't tested for distortions or unstable vibrations. Its cell is converged to about 0.3% by its stress, with any steps made between relaxations in fixed cells.", "The space group and the ground state are the bulk crystal's, as are the sizes of the errors in the later notes, though their warnings about the method hold for the layer too.", "The remaining notes are on the crystal's structure and ground state.", "In our tests on compounds of Rh, Ir, Pd, Pt or Au with oxygen or a halogen, the gap in r²SCAN+rVV10 was typically 30 to 50% narrower than HSE06's, which may itself be too wide.", "With spin–orbit coupling a gap in r²SCAN+rVV10 is usually too narrow, so it needn't be nearer the real one than the gap without."], "caution": "Some of these results are doubtful; see the notes after them.", "values": {"exfoliation_energy_meV_per_Å2": 25.7, "exfoliation_energy_meV_per_atom": 83, "exfoliation_energy_without_relaxing_the_layer_meV_per_Å2": 31.4, "layer_band_gap_eV": 1.35, "layer_gap_is_direct": false, "layer_least_direct_gap_eV": 1.66, "layer_valence_top_at": "a point near k = (0.43, −0.17)", "layer_conduction_bottom_at": "k = (0, 0.5)", "layer_band_gap_hse06_eV": 2.19, "layer_band_gap_with_spin_orbit_eV": 1.2, "layer_ionisation_energy_eV": 5.87, "layer_electron_affinity_eV": 4.52, "layer_magnetic_order": "none", "layer_thickness_between_outermost_nuclei_Å": 4.1, "layer_strain_when_freed_percent": {"least": -9.1, "greatest": -2.9}, "layer_spacing_in_the_crystal_Å": 4.69, "shortest_contact_between_layers_Å": 2.67}, "structure": {"free_layer": {"layer_group_in_its_standard_setting": "p-1", "cell": {"a": 4.175, "b": 7.049, "gamma": 103.43}, "columns": ["element", "x", "y", "height_Å"], "atoms": [["Au", 0.0, 0.0, 0.0], ["Au", 0.0, 0.5, 0.0], ["Se", 0.4121, 0.8064, -2.05], ["Se", 0.5879, 0.1936, 2.05], ["O", 0.1339, 0.5934, -1.889], ["O", 0.1868, 0.9816, -1.831], ["O", 0.5839, 0.8076, -0.469], ["O", 0.4161, 0.1924, 0.469], ["O", 0.8132, 0.0184, 1.831], ["O", 0.8661, 0.4066, 1.889]], "relaxed_in": "r²SCAN+rVV10"}, "bulk_crystal": {"cell": {"a": 4.481, "b": 4.754, "c": 7.35, "alpha": 80.81, "beta": 79.92, "gamma": 87.64}, "sites": [["Au", "1a", 0, 0, 0], ["Au", "1b", 0, 0, 0.5], ["Se", "2i", 0.4573, 0.6063, 0.2477], ["O", "2i", 0.1781, 0.6284, 0.1081], ["O", "2i", 0.265, 0.663, 0.4571], ["O", "2i", 0.3893, 0.0554, 0.8208]], "relaxed_in": "r²SCAN+rVV10", "starting_structure": "a calculated one from the Alexandria database"}}, "ground_state": {"method": "r²SCAN+rVV10", "program": "dft", "energy_above_hull_meV_per_atom": 33, "magnetic_order": "none"}, "notes_on_the_results": {"notes": ["The layer changes its shape when it's freed, with atoms moving by up to 0.6 Å.", "Where the edges lie is less sure than the gap, since other valleys may come close.", "In HSE06, by the DFT code, at the same positions and without spin–orbit coupling, the layer's gap is 2.19 eV, indirect by 0.34 eV. The crystal's gap in HSE06 is 2.29 eV.", "In the DFT code's r²SCAN+rVV10, the layer's gap is 1.20 eV with spin–orbit coupling and 1.35 eV without.", "The remaining notes are on the crystal's structure and ground state.", "The crystal's relaxation moved far from the starting structure.", "Learned potentials relaxed some other structures of this formula and put them higher, and DFT didn't calculate them, so one may still be lower."]}, "run_times": {"this_property": ["r²SCAN+rVV10 single point, 6 runs (10 atoms): from 12 s (90 k-points) to 26 s (24 k-points, cell with vacuum) on 4 vCPUs (AMD EPYC), summing to 99 s.", "r²SCAN+rVV10 relaxation in a fixed cell, 11 runs (10 atoms, 15 k-points, cell with vacuum): from 7 s (5 steps) to 12 s (7 steps) on 16 vCPUs (AMD EPYC), summing to 1.7 min.", "r²SCAN+rVV10 single point with band energies, 4 runs (10 atoms, cell with vacuum): from 12 s (20 k-points, bands at 78 k-points) to 16 s (24 k-points, bands at 93 k-points) on 16 vCPUs (AMD EPYC), summing to 56 s.", "HSE06 single point with band energies (10 atoms, 30 k-points, bands at 6 k-points): 47 s on 32 vCPUs (AMD EPYC).", "HSE06 single point with band energies (10 atoms, 108 k-points, bands at 5 k-points): 33 s on 16 vCPUs (AMD EPYC).", "r²SCAN+rVV10+SOC single point with band energies, 2 runs (10 atoms, 15 k-points, cell with vacuum): 14 s (with a search for the band edges over many further k-points) and 17 s (bands at 15 k-points) on 16 vCPUs (AMD EPYC).", "Together these used 91 vCPU-minutes."]}}